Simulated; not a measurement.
{"formula": "Li2MgBr4", "space_group": "Cmmm", "property": "point defect", "of": {"defect": "Se on Br's site", "site": ["Br", "4j", 0, 0.2579, 0.5]}, "method": {"name": "DD-RSH-CAM supercell at one k-point, with the atoms held where r²SCAN left them after a search in PBEsol, and corrected for its size", "program": "VASP 6.6.1, with our DFT code for the band gap and the permittivities, and pydefect 0.10.1 for the correction", "known_error": "Four deep acceptors' levels were 0.4 to 1.2 eV deeper than measured."}, "notes": ["The remaining notes are on the crystal's structure and ground state.", "The gap of a halide in r²SCAN is typically 25 to 35% too narrow, by our tests."], "caution": "Some of these results are doubtful; see the notes after them.", "structure": {"cell": {"a": 7.791, "b": 11.025, "c": 3.864}, "sites": [["Li", "4e", 0.25, 0.25, 0], ["Mg", "2c", 0.5, 0, 0.5], ["Br", "4g", 0.2615, 0, 0], ["Br", "4j", 0, 0.2579, 0.5]], "relaxed_in": "r²SCAN", "starting_structure": "a calculated one from the Materials Project"}, "values": {"host_band_gap_eV": 7.46, "stable_charges": [3, 1, 0, -1], "further_charges_may_be_stable": true, "transition_levels": [{"charges": "+3/+1", "above_valence_band_eV": 1.68, "below_conduction_band_eV": 5.79}, {"charges": "+1/0", "above_valence_band_eV": 2.48, "below_conduction_band_eV": 4.98}, {"charges": "0/-1", "above_valence_band_eV": 2.87, "below_conduction_band_eV": 4.59}]}, "ground_state": {"method": "r²SCAN", "program": "our DFT code", "energy_above_hull_meV_per_atom": 2, "magnetic_order": "none"}, "notes_on_the_results": {"notes": ["Charges from +3 to −1 were calculated, in a supercell of 56 atoms whose images lie 11.0 Å apart. There, at one mean-value k-point, away from Γ, VASP relaxed 17 defect structures with PBEsol, and then, with r²SCAN, the best at each charge that the defect held. A relaxation stops, often at its first step in the second functional, once it is predicted to gain under 4 meV more in the first or 8 meV in the second, and that gain is counted. One that runs out of steps may have up to 50 meV left. The size correction (after Kumagai and Oba) uses a static permittivity of 9.3 to 10.4 by axis. Of two sites it is on the one that is lowest at a charge of −1, by 0.04 eV in PBEsol. Its other charges were started only there, and on another site its levels may differ.", "VASP then ran DD-RSH-CAM on five of the defect's structures and on the perfect cell, with the atoms held. Those are the states that were stable in r²SCAN or might become so, and the hybrid hasn't tested any other charge. The valence-band top is the perfect cell's highest level, moved by r²SCAN's step from its k-point to the true top, and the gap of 7.5 eV is DD-RSH-CAM's by our DFT code. DD-RSH-CAM's share of exact exchange falls from 100% at short range to 32% at long range, which is the inverse of the crystal's electronic permittivity, and is half way between at 0.4 Å.", "As the Fermi level rises through the gap, the defect's charge goes from +3 to +1, then 0, then −1. (+3/+1) lies 1.68 eV above the valence-band top and 5.79 eV below the conduction-band bottom. It takes more than one electron at once (negative U), and there the charge +2 lies 0.18 eV higher. (+1/0) lies 2.48 eV above the valence-band top and 4.98 eV below the conduction-band bottom. (0/−1) lies 2.87 eV above the valence-band top and 4.59 eV below the conduction-band bottom.", "Counting from the valence-band top, the study from r²SCAN's energies, in HSE06's gap of 5.8 eV, has (+3/+1) at 0.83 eV; (+1/0) at 1.39 eV; (0/−1) at 1.97 eV. That puts (+3/+1) 4.97 eV, (+1/0) 4.42 eV and (0/−1) 3.83 eV below HSE06's conduction-band bottom.", "At a charge of −1, it has 4 Li at 2.50 Å and 1 Mg at 2.53 Å, where Br had 1 Mg at 2.67 Å and 4 Li at 2.74 Å. At a charge of 0, with one unpaired electron and 81% of the atoms' spin on one Se, it has 4 Li at 2.66 to 2.97 Å and 1 Mg at 2.68 Å, where Br had 1 Mg at 2.67 Å and 4 Li at 2.74 Å. At a charge of +1, it has 1 Br at 2.41 Å, 3 Li at 2.60 to 2.89 Å and 1 Mg at 2.67 Å, where Br had 1 Mg at 2.67 Å and 4 Li at 2.74 Å (of which 1 Li is now 3.55 Å away), and lies 0.6 Å off the site, and one Br atom has moved 0.8 Å towards the defect's site. At a charge of +3, it has 4 Br at 2.53 to 2.67 Å, where Br had 1 Mg at 2.67 Å and 4 Li at 2.74 Å (of which 4 Li are now 3.87 to 3.92 Å away and 1 Mg is now 5.28 Å away), and lies 2.4 Å off the site.", "At a charge of +2, DD-RSH-CAM leaves a force of 0.9 eV/Å, net of any in the perfect cell, on an atom of a localised state that misses being stable by 0.18 eV, so that state might gain up to some tenths of an eV by relaxing.", "No charge more positive than +3 was calculated, though it may reach one, so a level may be missing. At a charge of +3 it has moved so far that it is really an interstitial beside a vacancy. Only the nearest neighbours are listed, so longer bonds may be left out.", "In the study in r²SCAN, the last hole at a charge of +3 is bound hardly more deeply, if at all, than one that traps itself in the perfect crystal, which gains 0.73 eV with its self-interaction avoided. So it may belong or pass to the host, and that charge may not be stable.", "The remaining notes are on the crystal's structure and ground state.", "Learned potentials relaxed some other structures of this formula and put them higher, and DFT didn't calculate them, so one may still be lower."]}, "run_times": {"this_property": ["Our DFT code, r²SCAN DFPT permittivity and Born charges with their ground state (7 atoms, 54 k-points, further k-points of its own for the field's response): 16 s on 4 vCPUs (AMD EPYC).", "Our DFT code, RPA@r²SCAN dielectric matrix at one q-point with its ground state (7 atoms, 2 k-points, 692 empty bands, 150 eV screening cutoff): 10 s on 16 vCPUs (Intel Xeon).", "Our DFT code, DD-RSH-CAM single point (7 atoms, 45 k-points): 27 s on 16 vCPUs (Intel Xeon).", "Our DFT code, DD-RSH-CAM's screened stand-in single point with band energies (7 atoms, 45 k-points, bands at 1 k-point): 19 s on 16 vCPUs (Intel Xeon).", "Our DFT code, r²SCAN single point (7 atoms, 54 k-points): 5 s on 4 vCPUs (Intel Xeon).", "Our DFT code, HSE06 single point with band energies (7 atoms, 45 k-points, bands at 1 k-point): 10 s on 16 vCPUs (Intel Xeon).", "Our DFT code, r²SCAN single point with band energies (7 atoms, 128 k-points, bands at 4 k-points): 6 s on 4 vCPUs (Intel Xeon).", "Our DFT code, r²SCAN DFPT Γ-point phonons, permittivity and Born charges with their ground state (7 atoms, 54 k-points, further k-points of its own for the field's response): 15 s on 16 vCPUs (AMD EPYC).", "pydefect, finite-size charge corrections, 22 runs: 2 to 3 s each on 4 vCPUs, summing to 49 s.", "Its runs, timed or not, include those on the perfect crystal, and the semilocal search for the defect's structures."]}}